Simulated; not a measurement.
{"formula": "HfSn2", "space_group": "P6_222", "property": "Mössbauer parameters", "of": {"nucleus": "119Sn"}, "method": {"name": "r²SCAN", "program": "dft", "known_error": "In our tests its isomer shifts missed 27 measured ones by 0.12 mm/s on average, and its splittings were typically a quarter off, and too large for tin(II)."}, "notes": ["The parameters are for atoms at rest. Velocities are for the γ ray of 23.87 keV. The splitting has the sign of eQVzz, for the excited level's tabulated quadrupole moment Q of −132 mb (Stone, IAEA, INDC(NDS)-0833, 2021).", "The isomer shift is against CaSnO₃ or SnO₂, from the density at the nucleus by a straight line that is fitted to the measured shifts of 27 sites. How well it ranks similar crystals hasn't been tested.", "Spin–orbit coupling is left out, which can move the gradients at and beside Hf and Sn. In our tests it moved some heavy elements' by next to nothing, and Bi's in Bi₂Se₃ by over half."], "structure": {"cell": {"a": 5.505, "c": 7.637}, "sites": [["Hf", "3c", 0.5, 0, 0], ["Sn", "6i", 0.1673, 0.3346, 0]], "relaxed_in": "r²SCAN", "starting_structure": "a calculated one from the Materials Project"}, "values": {"sites": {"Sn": {"isomer_shift_mm_per_s": 1.99, "quadrupole_splitting_mm_per_s": 1.1, "Vzz_1e21_V_per_m2": -12.4, "asymmetry": 0.64, "Vzz_axis": "at 17° to its shortest bond (to Hf)"}}}, "ground_state": {"method": "r²SCAN", "program": "dft", "energy_above_hull_meV_per_atom": 0, "magnetic_order": "none"}, "notes_on_the_results": {"notes": ["By Löwdin's projections, Sn's valence shell holds 1.37 s and 2.72 p electrons, of which the p orbital along the axis of Vzz holds 1.00 electrons, and the two across it 0.86 each on average. These counts move charge from anions to cations, so they compare only between sites with like neighbours, and to about 0.03 electron. In our tests an imbalance of under 0.2 electron followed the gradient poorly. In a few test crystals an s electron was worth about +3.6 mm/s of shift, and a p electron −0.4."]}, "run_times": {"this_property": ["r²SCAN single point with electric field gradients (9 atoms, 2,475 k-points): 25 s on 16 vCPUs (AMD EPYC).", "r²SCAN single point with electric field gradients (9 atoms, 1,296 k-points): 41 s on 4 vCPUs (AMD EPYC).", "r²SCAN single point (9 atoms, 567 k-points): 28 s on 4 vCPUs (AMD EPYC).", "Together these used 11 vCPU-minutes."]}}